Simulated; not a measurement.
{"formula": "BaAg2SnTeS3", "space_group": "P1", "property": "surface energy and band edges", "of": {"face": "(1 -1 0)", "terminations": ["half a plane of S, with Te at 1.86 Å beneath it as cut", "half a plane of S, with Ag at 0.42 Å beneath it as cut"]}, "method": {"name": "r²SCAN+rVV10 on a slab", "program": "dft"}, "notes": ["The cut leaves half of one plane on each side, and a face that ends in a whole plane can have very different values.", "The cut breaks 4.6 Ba–S (3.29 to 3.36 Å), 3.4 Ag–S (2.44 to 2.56 Å), 2.3 Ag–Te (3.07 Å) and 1.1 Sn–S (2.40 Å) bonds per nm², besides 1.1 Ag–S (3.09 Å) contacts, for the two new faces together.", "The slab's two sides differ, so its energy and stress are their means, and any pair of numbers is in the order of the terminations.", "The slab is bare and stoichiometric. A learned potential (PET-OMat) chose its cut.", "The values leave out spin–orbit coupling.", "The remaining notes are on the crystal's structure and ground state.", "r²SCAN+rVV10 puts Cu's and Ag's filled d levels too high, so such a compound's gap is typically 0.6 to 1.1 eV too narrow, and can close."], "caution": "Some of these results are doubtful; see the notes after them.", "structure": {"cell": {"a": 6.389, "b": 6.461, "c": 6.669, "alpha": 112.55, "beta": 114.4, "gamma": 99.25}, "sites": [["Ag", "1a", 0, 0, 0], ["Ag", "1a", 0.3959, 0.3337, 0.018], ["Ba", "1a", 0.2113, 0.6538, 0.5408], ["Sn", "1a", 0.661, 0.1116, 0.4729], ["Te", "1a", 0.0372, 0.5102, 0.9189], ["S", "1a", 0.2908, 0.143, 0.4709], ["S", "1a", 0.6545, 0.1035, 0.1055], ["S", "1a", 0.7195, 0.7677, 0.5132]], "relaxed_in": "r²SCAN+rVV10", "starting_structure": "a calculated one from the Open Quantum Materials Database", "slab": {"atoms": 80, "thickness_A": 24.5, "surface_cell": {"a": 6.75, "b": 13.34, "gamma": 76.7}}}, "values": {"mean_surface_energy_J_per_m2": null, "ionisation_energy_eV": null, "electron_affinity_eV": null}, "ground_state": {"method": "r²SCAN+rVV10", "program": "dft", "energy_above_hull_meV_per_atom": 56, "magnetic_order": "none"}, "notes_on_the_results": {"notes": ["As cut, the slab has an electric field inside, from a polar cut or from charge that passes between its sides, and it wasn't relaxed. Another termination of this face needn't have one. Such a field tilts a slab's levels, and makes its energy depend on its thickness. So its figures are unreliable, and none is given as a value."], "on_the_method": {"known_error": "None applies, since it gives no value."}}, "run_times": {"this_property": ["The learned potential PET-OMat, first guess at the structure, which DFT may not use (8 atoms): 10 s on 4 vCPUs (Intel Xeon).", "The learned potential PET-OMat, screening and relaxations of candidate slabs, 6 runs (at most 128 atoms): from 60 s (1 face) to 3.1 min (13 faces) on 16 vCPUs, summing to 9.3 min.", "r²SCAN+rVV10 single point, 19 runs: from 9 s (8 atoms, 160 k-points) to 5.6 min (80 atoms, 45 k-points, cell with vacuum) on 16 vCPUs, summing to 23 min.", "r²SCAN+rVV10 relaxation in a fixed cell (32 atoms, 12 k-points, cell with vacuum, 7 steps): 46 s on 16 vCPUs (AMD EPYC).", "r²SCAN+rVV10 single point with band energies, 2 runs (8 atoms, bands at 1 k-point): 9 s (80 k-points) and 11 s (100 k-points) on 4 vCPUs (AMD EPYC).", "HSE06 single point with band energies (8 atoms, 80 k-points, bands at 2 k-points): 38 s on 16 vCPUs (AMD EPYC).", "Together these used 9.0 vCPU-hours.", "These runs were for 7 cuts of its faces together."]}}